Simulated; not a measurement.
{"formula": "Na3Bi3PaTe8", "space_group": "R-3m", "property": "Bader charges", "method": {"name": "r²SCAN+rVV10, with Bader's analysis of the density", "program": "our DFT code", "known_error": "In our tests on over 100 crystals, our DFT code's and VASP's mean charges of an element differed by 0.01 e in the median, and by about 0.3 e at most, in perchlorates, where our DFT code's match a calculation with all the electrons."}, "notes": ["A Bader charge is not an oxidation state: in a salt it's usually smaller, and in an alloy it also counts how the atoms share the space.", "Our own script averages the atoms' charges, and gives any maximum of the density on a bond between two like atoms of a non-metal or metalloid to those atoms.", "The values leave out spin–orbit coupling.", "The remaining notes are on the crystal's structure and ground state.", "Few compounds of Pa have been made, so a missing competing phase is likelier than usual.", "A partly filled 5f shell has several states in r²SCAN, and a calculation can end in one that is up to 0.1 eV per atom above the lowest, with another gap and another ranking of the magnetic orders.", "With moments on an open 5f shell, the gap in r²SCAN+rVV10 was typically one to two thirds of HSE06's in our tests, both without spin–orbit coupling, which may narrow them.", "With spin–orbit coupling a gap in r²SCAN+rVV10 is usually too narrow, so it needn't be nearer the real one than the gap without.", "r²SCAN+rVV10 can choose the wrong magnetic order, or give one to a crystal that really has none."], "caution": "The crystal's structure or ground state is in some doubt; see the notes after the results.", "values": {"mean_charges_e": {"Na": 0.85, "Bi": 0.9, "Pa": 1.92, "Te": -0.89}, "mean_basin_volumes_Å3": {"Na": 10.3, "Bi": 26.2, "Pa": 23.6, "Te": 47.3}}, "structure": {"cell": {"a": 8.902, "c": 22.448}, "sites": [["Na", "9d", 0.5, 0, 0.5], ["Bi", "9e", 0.5, 0, 0], ["Pa", "3a", 0, 0, 0], ["Te", "6c", 0, 0, 0.2528], ["Te", "18h", 0.1656, 0.8344, 0.0796]], "relaxed_in": "r²SCAN+rVV10", "starting_structure": "a calculated one from the Alexandria database"}, "ground_state": {"method": "r²SCAN+rVV10", "program": "our DFT code", "energy_above_hull_meV_per_atom": 25, "magnetic_order": "antiferromagnetic", "kind_of_order_is_decided_in_this_method": false}, "notes_on_the_results": {"notes": ["The remaining notes are on the crystal's structure and ground state.", "The ground state's moments on protactinium are the spins alone, without the orbital moments that spin–orbit coupling brings. The real moments on protactinium, and their order, may be quite different, or they may vanish.", "The magnetic order is undecided, since the lowest states are too close to rank with confidence."]}, "run_times": {"this_property": ["Our DFT code, r²SCAN+rVV10 single point with Bader charges (30 atoms, 36 k-points, spin-polarised): 1.9 min on 16 vCPUs (Intel Xeon)."]}}